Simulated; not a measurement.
{"material": "amorphous La₆₇Mg₂₃Hf₁₀ oxide", "nominal_atomic_percent": {"Hf": 4.11, "La": 27.52, "Mg": 9.45, "O": 58.93}, "how_its_cells_were_made": "The learned potential PET-MAD-S 1.6 cooled 6 melts of about 102 atoms (starting temperature 3300 to 3800 K) at 72 to 83 K/ps, with its pressure corrected to DFT's, to 45% of their starting temperature, and then to 300 K in a few ps. VASP, in r²SCAN+rVV10 without spin, then relaxed each glass's atoms and volume at 0 K. Springs kept the hot anions from pairing. So fast a quench leaves more disorder than a real glass has, and the composition may really crystallise or unmix.", "cell": "Number 4 of 6. One cell's values scatter about the glass's.", "atoms_in_the_cell": {"Hf": 5, "La": 28, "Mg": 9, "O": 61}, "structure": {"method": "A learned potential's quench, last relaxed in r²SCAN+rVV10 by our DFT code.", "cubic_cell_side_angstrom": 11.603, "positions_angstrom": {"Hf": [[2.94, 4.14, 8.18], [4.32, 2.72, 5.54], [10.19, 6.1, 6.0], [5.29, 7.7, 11.28], [4.44, 9.41, 3.31]], "La": [[8.39, 6.58, 1.99], [1.7, 5.89, 0.24], [2.64, 10.1, 0.52], [8.9, 3.31, 7.62], [0.27, 2.28, 6.0], [11.26, 0.48, 1.16], [1.12, 11.46, 8.95], [1.11, 7.77, 3.37], [6.02, 5.52, 7.69], [10.69, 10.28, 6.28], [6.47, 0.06, 6.24], [2.11, 7.75, 8.87], [7.86, 8.41, 4.73], [4.52, 5.81, 2.73], [8.62, 5.83, 10.26], [8.96, 1.02, 3.91], [5.1, 1.7, 2.3], [7.3, 4.26, 4.4], [5.85, 1.78, 9.28], [5.59, 4.3, 11.51], [10.91, 4.5, 2.77], [4.31, 7.99, 6.14], [7.38, 10.3, 1.0], [1.85, 0.18, 3.75], [9.24, 0.44, 9.66], [7.36, 8.96, 8.77], [10.86, 8.69, 0.43], [2.73, 2.2, 11.13]], "Mg": [[3.05, 10.92, 6.46], [10.51, 8.38, 8.96], [2.13, 3.22, 2.42], [7.99, 2.31, 1.07], [4.46, 10.19, 9.39], [10.54, 3.38, 11.58], [11.36, 5.53, 8.8], [1.78, 4.79, 4.78], [11.59, 2.77, 9.14]], "O": [[5.05, 1.75, 11.51], [6.52, 7.94, 6.75], [9.85, 2.32, 1.79], [9.99, 6.71, 8.03], [7.32, 0.7, 2.13], [4.94, 4.57, 4.78], [1.89, 1.22, 1.51], [9.44, 10.04, 8.33], [9.32, 5.68, 4.14], [5.15, 8.6, 1.58], [2.11, 5.41, 2.9], [11.31, 1.6, 10.7], [1.27, 0.08, 6.51], [6.01, 10.98, 8.46], [0.4, 6.13, 5.06], [1.85, 8.0, 1.17], [9.47, 10.86, 0.19], [6.13, 9.54, 10.73], [8.54, 8.86, 2.35], [3.15, 11.55, 10.08], [7.67, 1.41, 7.82], [2.46, 3.62, 6.2], [10.05, 8.12, 5.58], [3.61, 6.17, 7.52], [4.07, 6.16, 0.22], [8.11, 5.22, 6.5], [3.95, 11.09, 2.39], [9.3, 2.81, 5.21], [3.76, 3.63, 1.36], [4.86, 3.41, 7.44], [6.67, 6.55, 3.61], [0.62, 10.37, 11.0], [11.1, 0.43, 4.4], [3.51, 9.5, 7.7], [3.62, 7.61, 3.88], [11.07, 6.82, 1.94], [9.05, 8.13, 10.5], [0.72, 3.85, 0.82], [6.76, 6.4, 0.4], [2.95, 9.91, 4.75], [0.78, 3.21, 3.92], [0.13, 7.25, 10.25], [3.32, 2.18, 3.85], [7.82, 1.8, 10.78], [10.34, 4.12, 9.71], [0.77, 10.18, 2.36], [7.11, 4.21, 9.26], [1.64, 5.31, 9.22], [11.07, 4.41, 7.04], [10.7, 1.45, 7.98], [4.24, 0.81, 6.32], [6.2, 2.05, 4.8], [3.6, 8.61, 10.41], [6.73, 3.6, 2.01], [5.82, 9.72, 4.61], [0.5, 9.24, 8.07], [8.51, 10.72, 5.32], [6.18, 7.0, 9.52], [4.03, 3.79, 9.85], [1.83, 2.48, 8.74], [9.3, 4.82, 0.64]]}}, "density": {"method": "The volume that VASP's r²SCAN+rVV10 gave after the learned potential's quench.", "known_error": "It was 4% from the measured density (root mean square) in 45 oxide glasses and dense films.", "g_per_cm3": 6.35}, "thermal_conductivity": {"method": "Calculated by the harmonic theory of Allen and Feldman, in r²SCAN+rVV10 without spin, by our plane-wave PAW DFT code. That relaxed the cell's atoms again at its volume, to 0.003 eV/Å, and found its force constants by perturbation theory, at 500 eV and Γ. They were interpolated to 4×4×4 wavevectors, with the long-ranged forces of the Born charges. A mode's diffusivity sums its couplings to the others by the heat flux, and we gave that sum's delta function a Gaussian's standard deviation of 0.87 meV, which is four spacings of the lower half of the modes. The modes have Bose–Einstein statistics, and the structure is frozen at every temperature. Anharmonicity, the long free paths of sound waves, any electrons' heat and a film's interfaces are left out.", "known_error": "It usually reads low, and it failed its check on films. For about 55 bulk oxide glasses at room temperature, it gave a median 0.8 of the measured value, and 0.65 to 1.1 for eight in ten. About a quarter of those were measured as diffusivities, which we multiplied by our own heat capacities. For 19 oxide and nitride films the median was 0.8 too, but that range was 0.5 to 1.6, and it predicted the changes between one laboratory's films no better than assuming none. In–Zn and In–Ga–Zn oxides read 0.45 to 0.75, and no oxide of Hf or Zr could be checked. Other temperatures are nearly unchecked, and the cold values can be much lower still, as Si₃N₄'s was at 100 K.", "at_300_k_w_per_m_k": 0.82, "along_x_y_and_z_at_300_k_w_per_m_k": [0.813, 0.808, 0.838], "by_temperature_w_per_m_k": {"100 K": 0.448, "150 K": 0.604, "200 K": 0.707, "250 K": 0.775, "300 K": 0.82, "400 K": 0.872, "500 K": 0.899, "600 K": 0.915}}, "dielectric_response": {"method": "Perturbation theory in r²SCAN+rVV10 by our DFT code, on a shifted 2×2×2 mesh, with the ions' part from the harmonic modes at Γ. One soft mode can dominate that part in a cell.", "known_error": "These weren't themselves checked against measurements. In 356 oxide cells both constants were a median 2% above those of a method in VASP, whose static constant erred by about 25% against measured oxides. That one was 1.6 to 1.8 times too high for five of nine films with much La or Zr, and only 0.4 to 0.6 of the four highest measured constants, those of Nb₂O₅, SrTa₂O₆, LaLuO₃ and a bismuth borate.", "electronic_dielectric_constant": 4.22, "static_dielectric_constant": 25.0, "mean_born_charges_e": {"Hf": 4.83, "La": 4.06, "Mg": 2.03, "O": -2.56}}, "run_times": ["r²SCAN+rVV10 relaxation, perturbation theory with a field and Allen–Feldman sums in our DFT code (103 atoms): 859 s on 16 vCPUs (AMD EPYC)."]}